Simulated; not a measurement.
{"material": "amorphous Lu₀.₇Sn₀.₃O₁.₆₅ on GaN", "family": "amorphous insulators on GaN and silicon carbide", "design": {"channel": "GaN", "host": "Lu", "guest": "Sn", "share": 0.3, "nitrogen": 0}, "what": "one periodic stack of amorphous Lu₀.₇Sn₀.₃O₁.₆₅ and GaN(0001), with two interfaces", "formula": "Ga120Lu28Sn12H18N120O75", "method": "Quenched from the melt with the learned potential PET-MAD, and partly relaxed in r²SCAN with the channel's inner planes held. The barriers use this stack's line-up, HSE06 edges for the channel, and dielectric-dependent PBE0 edges for the vibrating glass. The channel is two mirrored halves, whose backs are capped with hydrogen and face each other across a gap.", "check_against_measurements": {"summary": "Barriers for holes were compared with 18 photoemission values from three groups, mostly of simple oxides on GaN. A change of insulator within one group's values was 0.63 eV off, against 1.03 eV for predicting no change, but among the metal oxides alone it was hardly better than predicting no change. Barriers for electrons failed the same check (1.6 eV off, no better than no change), and oxynitrides, the interface's own dipole and the other properties are unchecked.", "properties": {"barrier for holes": {"bar": "missed, with an error in a change of 0.63 eV, where 0.5 was allowed and predicting no change gives 1.03", "least_change_taken_as_resolved": "0.65 eV"}}, "failed": {"barrier for electrons": "an error in a change of 1.63 eV, against a bar of 0.50 and 1.60 for predicting no change"}}, "known_limit": "Against 12 measured cases on GaN and SiC, ten of this method's conduction edges were within about 0.8 eV, as often high as low. MgO's was about 3 eV too low, and that of an oxide of Al and Ti 1.5 eV too high. So a change in the barrier for electrons between insulators was no better than predicting none.", "caveats": ["By our own rule, a cell is partly crystallised if its cations' strongest Bragg peak is over half a perfect crystal's. Glassy ones have 0.15 to 0.4 of it, and some lie between.", "The hybrid's gaps of these glasses can miss those of real films by about 2 eV either way. Silica's is 9.9 eV against a measured 8.9 (Afanas'ev and Stesmans, 2000), and MgO's barriers on GaN are 2.3 eV for holes and 0.1 for electrons, against a measured 1.2 and 2.8 (Supardan and colleagues, 2019)."], "quench_ps": 13.8, "partly_crystallised": false, "strongest_bragg_peak_of_the_cations": 0.329, "barriers_ev": {"electrons": -0.364, "holes": 1.756}, "r2scan_gap_at_one_k_point_ev": 1.955, "largest_force_left_ev_angstrom": 0.054, "structure_from_learned_potential": {"lattice_angstrom": [[9.567, 5.524, 0.0], [-9.567, 5.524, 0.0], [0.0, 0.0, 45.033]], "sites_fractional": [["Ga", 0.002, 0.5056, 0.6223], ["Ga", 0.1769, 0.8436, 0.6216], ["Ga", 0.0024, 0.0054, 0.6264], ["Ga", 0.1724, 0.3406, 0.624], ["Ga", 0.3412, 0.6735, 0.6257], ["Ga", 0.338, 0.1743, 0.6224], ["Ga", 0.5028, 0.5051, 0.6216], ["Ga", 0.6721, 0.8347, 0.6243], ["Ga", 0.5086, 0.0046, 0.6235], ["Ga", 0.6663, 0.3375, 0.6232], ["Ga", 0.8373, 0.6696, 0.6208], ["Ga", 0.8372, 0.1682, 0.6206], ["N", 0.1725, 0.672, 0.6097], ["N", 0.3432, 0.0092, 0.6086], ["N", 0.1677, 0.1706, 0.61], ["N", 0.3359, 0.5069, 0.6088], ["N", 0.5055, 0.8365, 0.6095], ["N", 0.5022, 0.3382, 0.6078], ["N", 0.6707, 0.6706, 0.608], ["N", 0.837, 0.0004, 0.609], ["N", 0.6706, 0.1709, 0.6084], ["N", 0.8357, 0.5018, 0.6078], ["N", 0.0064, 0.8417, 0.6094], ["N", 0.0053, 0.3393, 0.609], ["Ga", 0.168, 0.6671, 0.5659], ["Ga", 0.3353, 0.0017, 0.5653], ["Ga", 0.1661, 0.1668, 0.5662], ["Ga", 0.3334, 0.5012, 0.5657], ["Ga", 0.5005, 0.8333, 0.5661], ["Ga", 0.5004, 0.3339, 0.5651], ["Ga", 0.6669, 0.6674, 0.5651], ["Ga", 0.8338, 0.9989, 0.5657], ["Ga", 0.6666, 0.167, 0.5654], ["Ga", 0.8334, 0.4996, 0.565], ["Ga", 0.0011, 0.8353, 0.5658], ["Ga", 0.0013, 0.3344, 0.5654], ["N", 0.0, 0.5, 0.5512], ["N", 0.1667, 0.8333, 0.5512], ["N", 0.0, 0.0, 0.5512], ["N", 0.1667, 0.3333, 0.5512], ["N", 0.3333, 0.6667, 0.5512], ["N", 0.3333, 0.1667, 0.5512], ["N", 0.5, 0.5, 0.5512], ["N", 0.6667, 0.8333, 0.5512], ["N", 0.5, 0.0, 0.5512], ["N", 0.6667, 0.3333, 0.5512], ["N", 0.8333, 0.6667, 0.5512], ["N", 0.8333, 0.1667, 0.5512], ["Ga", 0.0, 0.5, 0.5077], ["Ga", 0.1667, 0.8333, 0.5077], ["Ga", 0.0, 0.0, 0.5077], ["Ga", 0.1667, 0.3333, 0.5077], ["Ga", 0.3333, 0.6667, 0.5077], ["Ga", 0.3333, 0.1667, 0.5077], ["Ga", 0.5, 0.5, 0.5077], ["Ga", 0.6667, 0.8333, 0.5077], ["Ga", 0.5, 0.0, 0.5077], ["Ga", 0.6667, 0.3333, 0.5077], ["Ga", 0.8333, 0.6667, 0.5077], ["Ga", 0.8333, 0.1667, 0.5077], ["N", 0.1667, 0.6667, 0.4935], ["N", 0.3333, 1.0, 0.4935], ["N", 0.1667, 0.1667, 0.4935], ["N", 0.3333, 0.5, 0.4935], ["N", 0.5, 0.8333, 0.4935], ["N", 0.5, 0.3333, 0.4935], ["N", 0.6667, 0.6667, 0.4935], ["N", 0.8333, 1.0, 0.4935], ["N", 0.6667, 0.1667, 0.4935], ["N", 0.8333, 0.5, 0.4935], ["N", 0.0, 0.8333, 0.4935], ["N", 1.0, 0.3333, 0.4935], ["Ga", 0.1667, 0.6667, 0.45], ["Ga", 0.3333, 1.0, 0.45], ["Ga", 0.1667, 0.1667, 0.45], ["Ga", 0.3333, 0.5, 0.45], ["Ga", 0.5, 0.8333, 0.45], ["Ga", 0.5, 0.3333, 0.45], ["Ga", 0.6667, 0.6667, 0.45], ["Ga", 0.8333, 1.0, 0.45], ["Ga", 0.6667, 0.1667, 0.45], ["Ga", 0.8333, 0.5, 0.45], ["Ga", 0.0, 0.8333, 0.45], ["Ga", 1.0, 0.3333, 0.45], ["N", 0.0, 0.5, 0.4358], ["N", 0.1667, 0.8333, 0.4358], ["N", 0.0, 0.0, 0.4358], ["N", 0.1667, 0.3333, 0.4358], ["N", 0.3333, 0.6667, 0.4358], ["N", 0.3333, 0.1667, 0.4358], ["N", 0.5, 0.5, 0.4358], ["N", 0.6667, 0.8333, 0.4358], ["N", 0.5, 0.0, 0.4358], ["N", 0.6667, 0.3333, 0.4358], ["N", 0.8333, 0.6667, 0.4358], ["N", 0.8333, 0.1667, 0.4358], ["Ga", 0.0, 0.5, 0.3924], ["Ga", 0.1667, 0.8333, 0.3924], ["Ga", 0.0, 0.0, 0.3924], ["Ga", 0.1667, 0.3333, 0.3924], ["Ga", 0.3333, 0.6667, 0.3924], ["Ga", 0.3333, 0.1667, 0.3924], ["Ga", 0.5, 0.5, 0.3924], ["Ga", 0.6667, 0.8333, 0.3924], ["Ga", 0.5, 0.0, 0.3924], ["Ga", 0.6667, 0.3333, 0.3924], ["Ga", 0.8333, 0.6667, 0.3924], ["Ga", 0.8333, 0.1667, 0.3924], ["N", 0.1667, 0.6667, 0.3781], ["N", 0.3333, 1.0, 0.3781], ["N", 0.1667, 0.1667, 0.3781], ["N", 0.3333, 0.5, 0.3781], ["N", 0.5, 0.8333, 0.3781], ["N", 0.5, 0.3333, 0.3781], ["N", 0.6667, 0.6667, 0.3781], ["N", 0.8333, 1.0, 0.3781], ["N", 0.6667, 0.1667, 0.3781], ["N", 0.8333, 0.5, 0.3781], ["N", 0.0, 0.8333, 0.3781], ["N", 1.0, 0.3333, 0.3781], ["H", 0.3333, 1.0, 0.3555], ["H", 0.1667, 0.1667, 0.3555], ["H", 0.3333, 0.5, 0.3555], ["H", 0.5, 0.8333, 0.3555], ["H", 0.6667, 0.6667, 0.3555], ["H", 0.6667, 0.1667, 0.3555], ["H", 0.8333, 0.5, 0.3555], ["H", 0.0, 0.8333, 0.3555], ["H", 1.0, 0.3333, 0.3555], ["Ga", 1.0, 0.5011, 0.9993], ["Ga", 0.1613, 0.8345, 0.0012], ["Ga", 0.9965, 1.0, 0.0031], ["Ga", 0.1667, 0.3353, 0.9987], ["Ga", 0.3308, 0.6656, 0.9995], ["Ga", 0.3291, 0.1644, 0.9984], ["Ga", 0.4964, 0.5007, 0.003], ["Ga", 0.6671, 0.8358, 0.9994], ["Ga", 0.5007, 0.0016, 0.9999], ["Ga", 0.6629, 0.3347, 0.0], ["Ga", 0.8298, 0.6663, 0.0001], ["Ga", 0.8313, 0.1664, 0.9995], ["N", 0.1651, 0.668, 0.0136], ["N", 0.3322, 0.9992, 0.0138], ["N", 0.1652, 0.1689, 0.0142], ["N", 0.3276, 0.5004, 0.015], ["N", 0.4976, 0.8323, 0.0138], ["N", 0.4966, 0.332, 0.0149], ["N", 0.6651, 0.6695, 0.0148], ["N", 0.8291, 0.0015, 0.015], ["N", 0.666, 0.1685, 0.0138], ["N", 0.8328, 0.4999, 0.0138], ["N", 0.9967, 0.8329, 0.0156], ["N", 0.9982, 0.3329, 0.0135], ["Ga", 0.1666, 0.6666, 0.0573], ["Ga", 0.3336, 0.0004, 0.0573], ["Ga", 0.1676, 0.168, 0.0574], ["Ga", 0.3319, 0.4999, 0.0579], ["Ga", 0.4997, 0.833, 0.0572], ["Ga", 0.4996, 0.3326, 0.0577], ["Ga", 0.6672, 0.6678, 0.0578], ["Ga", 0.8322, 0.0003, 0.058], ["Ga", 0.6669, 0.167, 0.0573], ["Ga", 0.8335, 0.5, 0.0572], ["Ga", 0.9996, 0.8328, 0.0583], ["Ga", 1.0, 0.3331, 0.0571], ["N", 0.0, 0.5, 0.0719], ["N", 0.1667, 0.8333, 0.0719], ["N", 0.0, 0.0, 0.0719], ["N", 0.1667, 0.3333, 0.0719], ["N", 0.3333, 0.6667, 0.0719], ["N", 0.3333, 0.1667, 0.0719], ["N", 0.5, 0.5, 0.0719], ["N", 0.6667, 0.8333, 0.0719], ["N", 0.5, 0.0, 0.0719], ["N", 0.6667, 0.3333, 0.0719], ["N", 0.8333, 0.6667, 0.0719], ["N", 0.8333, 0.1667, 0.0719], ["Ga", 0.0, 0.5, 0.1153], ["Ga", 0.1667, 0.8333, 0.1153], ["Ga", 0.0, 0.0, 0.1153], ["Ga", 0.1667, 0.3333, 0.1153], ["Ga", 0.3333, 0.6667, 0.1153], ["Ga", 0.3333, 0.1667, 0.1153], ["Ga", 0.5, 0.5, 0.1153], ["Ga", 0.6667, 0.8333, 0.1153], ["Ga", 0.5, 0.0, 0.1153], ["Ga", 0.6667, 0.3333, 0.1153], ["Ga", 0.8333, 0.6667, 0.1153], ["Ga", 0.8333, 0.1667, 0.1153], ["N", 0.1667, 0.6667, 0.1296], ["N", 0.3333, 1.0, 0.1296], ["N", 0.1667, 0.1667, 0.1296], ["N", 0.3333, 0.5, 0.1296], ["N", 0.5, 0.8333, 0.1296], ["N", 0.5, 0.3333, 0.1296], ["N", 0.6667, 0.6667, 0.1296], ["N", 0.8333, 1.0, 0.1296], ["N", 0.6667, 0.1667, 0.1296], ["N", 0.8333, 0.5, 0.1296], ["N", 0.0, 0.8333, 0.1296], ["N", 1.0, 0.3333, 0.1296], ["Ga", 0.1667, 0.6667, 0.173], ["Ga", 0.3333, 1.0, 0.173], ["Ga", 0.1667, 0.1667, 0.173], ["Ga", 0.3333, 0.5, 0.173], ["Ga", 0.5, 0.8333, 0.173], ["Ga", 0.5, 0.3333, 0.173], ["Ga", 0.6667, 0.6667, 0.173], ["Ga", 0.8333, 1.0, 0.173], ["Ga", 0.6667, 0.1667, 0.173], ["Ga", 0.8333, 0.5, 0.173], ["Ga", 0.0, 0.8333, 0.173], ["Ga", 1.0, 0.3333, 0.173], ["N", 0.0, 0.5, 0.1872], ["N", 0.1667, 0.8333, 0.1872], ["N", 0.0, 0.0, 0.1872], ["N", 0.1667, 0.3333, 0.1872], ["N", 0.3333, 0.6667, 0.1872], ["N", 0.3333, 0.1667, 0.1872], ["N", 0.5, 0.5, 0.1872], ["N", 0.6667, 0.8333, 0.1872], ["N", 0.5, 0.0, 0.1872], ["N", 0.6667, 0.3333, 0.1872], ["N", 0.8333, 0.6667, 0.1872], ["N", 0.8333, 0.1667, 0.1872], ["Ga", 0.0, 0.5, 0.2307], ["Ga", 0.1667, 0.8333, 0.2307], ["Ga", 0.0, 0.0, 0.2307], ["Ga", 0.1667, 0.3333, 0.2307], ["Ga", 0.3333, 0.6667, 0.2307], ["Ga", 0.3333, 0.1667, 0.2307], ["Ga", 0.5, 0.5, 0.2307], ["Ga", 0.6667, 0.8333, 0.2307], ["Ga", 0.5, 0.0, 0.2307], ["Ga", 0.6667, 0.3333, 0.2307], ["Ga", 0.8333, 0.6667, 0.2307], ["Ga", 0.8333, 0.1667, 0.2307], ["N", 0.1667, 0.6667, 0.2449], ["N", 0.3333, 1.0, 0.2449], ["N", 0.1667, 0.1667, 0.2449], ["N", 0.3333, 0.5, 0.2449], ["N", 0.5, 0.8333, 0.2449], ["N", 0.5, 0.3333, 0.2449], ["N", 0.6667, 0.6667, 0.2449], ["N", 0.8333, 1.0, 0.2449], ["N", 0.6667, 0.1667, 0.2449], ["N", 0.8333, 0.5, 0.2449], ["N", 0.0, 0.8333, 0.2449], ["N", 1.0, 0.3333, 0.2449], ["H", 0.3333, 1.0, 0.2676], ["H", 0.1667, 0.1667, 0.2676], ["H", 0.3333, 0.5, 0.2676], ["H", 0.5, 0.8333, 0.2676], ["H", 0.6667, 0.6667, 0.2676], ["H", 0.6667, 0.1667, 0.2676], ["H", 0.8333, 0.5, 0.2676], ["H", 0.0, 0.8333, 0.2676], ["H", 1.0, 0.3333, 0.2676], ["O", 0.0998, 0.0951, 0.8466], ["Sn", 0.4285, 0.4655, 0.874], ["Lu", 0.8169, 0.3226, 0.6846], ["O", 0.9923, 0.3135, 0.8388], ["Lu", 0.1056, 0.3096, 0.7512], ["O", 0.0075, 0.5877, 0.779], ["O", 0.6572, 0.3406, 0.9589], ["O", 0.8432, 0.6672, 0.6614], ["O", 0.478, 0.4283, 0.7855], ["O", 0.0071, 0.4933, 0.9579], ["O", 0.8151, 0.4333, 0.8908], ["O", 0.8185, 0.0178, 0.8367], ["O", 0.0154, 0.8843, 0.7786], ["O", 0.8814, 0.5705, 0.8298], ["O", 0.3448, 0.1848, 0.6639], ["Sn", 0.8917, 0.5668, 0.7442], ["O", 0.5027, 0.5083, 0.6621], ["O", 0.167, 0.6578, 0.906], ["Lu", 0.0169, 0.1514, 0.9319], ["O", 0.7441, 0.7451, 0.8462], ["O", 0.9972, 0.5129, 0.6648], ["O", 0.6677, 0.7508, 0.7899], ["O", 0.1275, 0.4463, 0.7885], ["Lu", 0.4823, 0.3413, 0.9386], ["Lu", 0.3522, 0.3466, 0.6893], ["O", 0.7329, 0.0671, 0.7145], ["O", 0.9978, 0.2991, 0.711], ["Sn", 0.7204, 0.1672, 0.7514], ["Lu", 0.0774, 0.7701, 0.81], ["Lu", 0.3598, 0.7736, 0.8731], ["O", 0.0673, 0.6092, 0.7202], ["O", 0.5052, 0.8335, 0.91], ["Lu", 0.8956, 0.3926, 0.8083], ["O", 0.674, 0.8208, 0.6654], ["O", 0.1915, 0.362, 0.6652], ["Sn", 0.9824, 0.8365, 0.9393], ["O", 0.9768, 0.9892, 0.9626], ["Lu", 0.552, 0.3348, 0.7525], ["O", 0.2645, 0.8389, 0.785], ["Lu", 0.3646, 0.0343, 0.6865], ["O", 0.4792, 0.5003, 0.963], ["Lu", 0.608, 0.301, 0.8728], ["O", 0.5194, 0.139, 0.7275], ["O", 0.6629, 0.8455, 0.958], ["Sn", 0.1519, 0.0533, 0.7531], ["Lu", 0.5343, 0.8528, 0.6931], ["O", 0.5481, 0.4226, 0.8443], ["Lu", 0.6953, 0.5764, 0.8149], ["O", 0.3275, 0.166, 0.9586], ["Lu", 0.8172, 0.819, 0.7529], ["O", 0.8304, 0.6751, 0.96], ["O", 0.5284, 0.464, 0.7207], ["Lu", 0.2217, 0.6518, 0.7589], ["O", 0.0795, 0.0136, 0.9085], ["O", 0.9624, 0.0293, 0.7344], ["O", 0.7744, 0.3676, 0.73], ["O", 0.1591, 0.3392, 0.957], ["Lu", 0.5189, 0.6599, 0.9329], ["O", 0.8912, 0.212, 0.7775], ["O", 0.3224, 0.6615, 0.9571], ["O", 0.4138, 0.1376, 0.8408], ["Sn", 0.9196, 0.0994, 0.694], ["Lu", 0.8404, 0.1956, 0.8742], ["O", 0.3238, 0.5274, 0.9031], ["Lu", 0.486, 0.5908, 0.7555], ["O", 0.1476, 0.839, 0.9593], ["O", 0.3581, 0.1299, 0.7755], ["O", 0.8443, 0.1707, 0.6614], ["O", 0.7411, 0.5744, 0.7673], ["Lu", 0.8221, 0.3513, 0.9335], ["O", 0.7166, 0.2404, 0.842], ["Sn", 0.0032, 0.1602, 0.8187], ["O", 0.8278, 0.0225, 0.9022], ["Lu", 0.9892, 0.6305, 0.8761], ["O", 0.3482, 0.682, 0.6674], ["O", 0.3318, 0.9351, 0.8931], ["O", 0.8774, 0.7128, 0.7196], ["O", 0.0, 0.0132, 0.6682], ["Sn", 0.2677, 0.5428, 0.8215], ["Lu", 0.5489, 0.0923, 0.8163], ["Sn", 0.6635, 0.0014, 0.9319], ["O", 0.1822, 0.647, 0.8408], ["O", 0.5238, 0.9137, 0.8401], ["Lu", 0.3487, 0.2592, 0.8144], ["O", 0.2207, 0.954, 0.7262], ["Lu", 0.3195, 0.8519, 0.9357], ["O", 0.5068, 0.9952, 0.9587], ["Sn", 0.6311, 0.8225, 0.8279], ["O", 0.8271, 0.1606, 0.9571], ["O", 0.1971, 0.8676, 0.6626], ["Sn", 0.3861, 0.9721, 0.7536], ["Sn", 0.162, 0.4973, 0.931], ["O", 0.1426, 0.1882, 0.7871], ["O", 0.664, 0.3341, 0.6633], ["O", 0.2787, 0.3824, 0.84], ["Lu", 0.9212, 0.9053, 0.8709], ["O", 0.3873, 0.659, 0.7879], ["O", 0.6816, 0.2837, 0.7842], ["Lu", 0.2467, 0.0519, 0.8763], ["O", 0.9131, 0.7421, 0.9006], ["O", 0.3987, 0.2698, 0.8924], ["Lu", 0.6739, 0.6431, 0.6882], ["O", 0.5096, 0.9959, 0.6648], ["O", 0.3774, 0.8194, 0.7276], ["Lu", 0.0239, 0.7248, 0.6853], ["O", 0.6733, 0.1627, 0.9056], ["O", 0.2417, 0.2356, 0.7308], ["O", 0.9986, 0.3245, 0.9083], ["O", 0.2752, 0.5115, 0.7322], ["O", 0.5751, 0.538, 0.9051], ["O", 0.4538, 0.6475, 0.8487], ["Lu", 0.1733, 0.5173, 0.6897], ["O", 0.6311, 0.7526, 0.7254], ["O", 0.0807, 0.8456, 0.8535], ["O", 0.5677, 0.0047, 0.7743]]}, "structure_after_r2scan": {"lattice_angstrom": [[9.567, 5.524, 0.0], [-9.567, 5.524, 0.0], [0.0, 0.0, 45.033]], "sites_fractional": [["Ga", 0.002, 0.5028, 0.622], ["Ga", 0.1757, 0.8409, 0.6215], ["Ga", 0.0022, 0.0027, 0.6259], ["Ga", 0.1722, 0.3373, 0.6237], ["Ga", 0.3404, 0.6705, 0.6254], ["Ga", 0.338, 0.1714, 0.6223], ["Ga", 0.5023, 0.502, 0.6216], ["Ga", 0.672, 0.8318, 0.6242], ["Ga", 0.5083, 0.0014, 0.6236], ["Ga", 0.667, 0.3353, 0.6231], ["Ga", 0.838, 0.6677, 0.6207], ["Ga", 0.8365, 0.1651, 0.6208], ["N", 0.1723, 0.6698, 0.6096], ["N", 0.3429, 0.0064, 0.6087], ["N", 0.1682, 0.1682, 0.6098], ["N", 0.3358, 0.5042, 0.6087], ["N", 0.5055, 0.8339, 0.6096], ["N", 0.5024, 0.3357, 0.6079], ["N", 0.6707, 0.6677, 0.6081], ["N", 0.8365, 0.998, 0.6089], ["N", 0.6703, 0.1683, 0.6086], ["N", 0.8361, 0.4999, 0.6078], ["N", 0.0063, 0.8396, 0.6092], ["N", 0.0048, 0.3363, 0.6091], ["Ga", 0.168, 0.667, 0.5658], ["Ga", 0.3354, 0.0014, 0.5654], ["Ga", 0.1663, 0.1666, 0.5661], ["Ga", 0.3334, 0.5009, 0.5656], ["Ga", 0.5006, 0.8331, 0.5661], ["Ga", 0.5005, 0.3337, 0.5651], ["Ga", 0.6669, 0.6671, 0.5652], ["Ga", 0.8337, 0.9988, 0.5656], ["Ga", 0.6665, 0.1668, 0.5655], ["Ga", 0.8333, 0.4995, 0.565], ["Ga", 0.001, 0.8351, 0.5657], ["Ga", 0.0012, 0.334, 0.5655], ["N", 0.0, 0.5, 0.5512], ["N", 0.1667, 0.8333, 0.5512], ["N", 0.0, 0.0, 0.5512], ["N", 0.1667, 0.3333, 0.5512], ["N", 0.3333, 0.6667, 0.5512], ["N", 0.3333, 0.1667, 0.5512], ["N", 0.5, 0.5, 0.5512], ["N", 0.6667, 0.8333, 0.5512], ["N", 0.5, 0.0, 0.5512], ["N", 0.6667, 0.3333, 0.5512], ["N", 0.8333, 0.6667, 0.5512], ["N", 0.8333, 0.1667, 0.5512], ["Ga", 0.0, 0.5, 0.5077], ["Ga", 0.1667, 0.8333, 0.5077], ["Ga", 0.0, 0.0, 0.5077], ["Ga", 0.1667, 0.3333, 0.5077], ["Ga", 0.3333, 0.6667, 0.5077], ["Ga", 0.3333, 0.1667, 0.5077], ["Ga", 0.5, 0.5, 0.5077], ["Ga", 0.6667, 0.8333, 0.5077], ["Ga", 0.5, 0.0, 0.5077], ["Ga", 0.6667, 0.3333, 0.5077], ["Ga", 0.8333, 0.6667, 0.5077], ["Ga", 0.8333, 0.1667, 0.5077], ["N", 0.1667, 0.6667, 0.4935], ["N", 0.3333, 1.0, 0.4935], ["N", 0.1667, 0.1667, 0.4935], ["N", 0.3333, 0.5, 0.4935], ["N", 0.5, 0.8333, 0.4935], ["N", 0.5, 0.3333, 0.4935], ["N", 0.6667, 0.6667, 0.4935], ["N", 0.8333, 1.0, 0.4935], ["N", 0.6667, 0.1667, 0.4935], ["N", 0.8333, 0.5, 0.4935], ["N", 0.0, 0.8333, 0.4935], ["N", 1.0, 0.3333, 0.4935], ["Ga", 0.1667, 0.6667, 0.45], ["Ga", 0.3333, 1.0, 0.45], ["Ga", 0.1667, 0.1667, 0.45], ["Ga", 0.3333, 0.5, 0.45], ["Ga", 0.5, 0.8333, 0.45], ["Ga", 0.5, 0.3333, 0.45], ["Ga", 0.6667, 0.6667, 0.45], ["Ga", 0.8333, 1.0, 0.45], ["Ga", 0.6667, 0.1667, 0.45], ["Ga", 0.8333, 0.5, 0.45], ["Ga", 0.0, 0.8333, 0.45], ["Ga", 1.0, 0.3333, 0.45], ["N", 0.0, 0.5, 0.4358], ["N", 0.1667, 0.8333, 0.4358], ["N", 0.0, 0.0, 0.4358], ["N", 0.1667, 0.3333, 0.4358], ["N", 0.3333, 0.6667, 0.4358], ["N", 0.3333, 0.1667, 0.4358], ["N", 0.5, 0.5, 0.4358], ["N", 0.6667, 0.8333, 0.4358], ["N", 0.5, 0.0, 0.4358], ["N", 0.6667, 0.3333, 0.4358], ["N", 0.8333, 0.6667, 0.4358], ["N", 0.8333, 0.1667, 0.4358], ["Ga", 0.0, 0.5, 0.3924], ["Ga", 0.1667, 0.8333, 0.3924], ["Ga", 0.0, 0.0, 0.3924], ["Ga", 0.1667, 0.3333, 0.3924], ["Ga", 0.3333, 0.6667, 0.3924], ["Ga", 0.3333, 0.1667, 0.3924], ["Ga", 0.5, 0.5, 0.3924], ["Ga", 0.6667, 0.8333, 0.3924], ["Ga", 0.5, 0.0, 0.3924], ["Ga", 0.6667, 0.3333, 0.3924], ["Ga", 0.8333, 0.6667, 0.3924], ["Ga", 0.8333, 0.1667, 0.3924], ["N", 0.1667, 0.6667, 0.3781], ["N", 0.3333, 1.0, 0.3781], ["N", 0.1667, 0.1667, 0.3781], ["N", 0.3333, 0.5, 0.3781], ["N", 0.5, 0.8333, 0.3781], ["N", 0.5, 0.3333, 0.3781], ["N", 0.6667, 0.6667, 0.3781], ["N", 0.8333, 1.0, 0.3781], ["N", 0.6667, 0.1667, 0.3781], ["N", 0.8333, 0.5, 0.3781], ["N", 0.0, 0.8333, 0.3781], ["N", 1.0, 0.3333, 0.3781], ["H", 0.3333, 1.0, 0.3555], ["H", 0.1667, 0.1667, 0.3555], ["H", 0.3333, 0.5, 0.3555], ["H", 0.5, 0.8333, 0.3555], ["H", 0.6667, 0.6667, 0.3555], ["H", 0.6667, 0.1667, 0.3555], ["H", 0.8333, 0.5, 0.3555], ["H", 0.0, 0.8333, 0.3555], ["H", 1.0, 0.3333, 0.3555], ["Ga", 0.9977, 0.4983, 0.9991], ["Ga", 0.1598, 0.8326, 0.001], ["Ga", 0.9944, 0.9972, 0.003], ["Ga", 0.1645, 0.3323, 0.9986], ["Ga", 0.3287, 0.6628, 0.9993], ["Ga", 0.3264, 0.1625, 0.9989], ["Ga", 0.4949, 0.4982, 0.003], ["Ga", 0.6648, 0.8324, 0.9992], ["Ga", 0.4986, 0.9988, 0.9996], ["Ga", 0.6609, 0.3321, 0.0001], ["Ga", 0.8286, 0.6642, 0.0002], ["Ga", 0.8295, 0.1633, 0.9994], ["N", 0.1634, 0.6658, 0.0134], ["N", 0.3308, 0.9974, 0.0137], ["N", 0.1624, 0.1665, 0.0143], ["N", 0.3258, 0.498, 0.0147], ["N", 0.4958, 0.8297, 0.0136], ["N", 0.4951, 0.3298, 0.0149], ["N", 0.6636, 0.6671, 0.0147], ["N", 0.827, 0.9985, 0.0148], ["N", 0.6644, 0.1657, 0.0136], ["N", 0.8311, 0.4974, 0.0138], ["N", 0.9957, 0.831, 0.0156], ["N", 0.9963, 0.3304, 0.0134], ["Ga", 0.1663, 0.6664, 0.0572], ["Ga", 0.3334, 0.0001, 0.0572], ["Ga", 0.167, 0.1677, 0.0575], ["Ga", 0.3315, 0.4996, 0.0578], ["Ga", 0.4994, 0.8326, 0.0571], ["Ga", 0.4994, 0.3323, 0.0578], ["Ga", 0.6669, 0.6676, 0.0577], ["Ga", 0.8318, 0.9999, 0.0579], ["Ga", 0.6666, 0.1666, 0.0573], ["Ga", 0.8333, 0.4997, 0.0572], ["Ga", 0.9995, 0.8327, 0.0583], ["Ga", 0.9997, 0.3328, 0.057], ["N", 0.0, 0.5, 0.0719], ["N", 0.1667, 0.8333, 0.0719], ["N", 0.0, 0.0, 0.0719], ["N", 0.1667, 0.3333, 0.0719], ["N", 0.3333, 0.6667, 0.0719], ["N", 0.3333, 0.1667, 0.0719], ["N", 0.5, 0.5, 0.0719], ["N", 0.6667, 0.8333, 0.0719], ["N", 0.5, 0.0, 0.0719], ["N", 0.6667, 0.3333, 0.0719], ["N", 0.8333, 0.6667, 0.0719], ["N", 0.8333, 0.1667, 0.0719], ["Ga", 0.0, 0.5, 0.1153], ["Ga", 0.1667, 0.8333, 0.1153], ["Ga", 0.0, 0.0, 0.1153], ["Ga", 0.1667, 0.3333, 0.1153], ["Ga", 0.3333, 0.6667, 0.1153], ["Ga", 0.3333, 0.1667, 0.1153], ["Ga", 0.5, 0.5, 0.1153], ["Ga", 0.6667, 0.8333, 0.1153], ["Ga", 0.5, 0.0, 0.1153], ["Ga", 0.6667, 0.3333, 0.1153], ["Ga", 0.8333, 0.6667, 0.1153], ["Ga", 0.8333, 0.1667, 0.1153], ["N", 0.1667, 0.6667, 0.1296], ["N", 0.3333, 1.0, 0.1296], ["N", 0.1667, 0.1667, 0.1296], ["N", 0.3333, 0.5, 0.1296], ["N", 0.5, 0.8333, 0.1296], ["N", 0.5, 0.3333, 0.1296], ["N", 0.6667, 0.6667, 0.1296], ["N", 0.8333, 1.0, 0.1296], ["N", 0.6667, 0.1667, 0.1296], ["N", 0.8333, 0.5, 0.1296], ["N", 0.0, 0.8333, 0.1296], ["N", 1.0, 0.3333, 0.1296], ["Ga", 0.1667, 0.6667, 0.173], ["Ga", 0.3333, 1.0, 0.173], ["Ga", 0.1667, 0.1667, 0.173], ["Ga", 0.3333, 0.5, 0.173], ["Ga", 0.5, 0.8333, 0.173], ["Ga", 0.5, 0.3333, 0.173], ["Ga", 0.6667, 0.6667, 0.173], ["Ga", 0.8333, 1.0, 0.173], ["Ga", 0.6667, 0.1667, 0.173], ["Ga", 0.8333, 0.5, 0.173], ["Ga", 0.0, 0.8333, 0.173], ["Ga", 1.0, 0.3333, 0.173], ["N", 0.0, 0.5, 0.1872], ["N", 0.1667, 0.8333, 0.1872], ["N", 0.0, 0.0, 0.1872], ["N", 0.1667, 0.3333, 0.1872], ["N", 0.3333, 0.6667, 0.1872], ["N", 0.3333, 0.1667, 0.1872], ["N", 0.5, 0.5, 0.1872], ["N", 0.6667, 0.8333, 0.1872], ["N", 0.5, 0.0, 0.1872], ["N", 0.6667, 0.3333, 0.1872], ["N", 0.8333, 0.6667, 0.1872], ["N", 0.8333, 0.1667, 0.1872], ["Ga", 0.0, 0.5, 0.2307], ["Ga", 0.1667, 0.8333, 0.2307], ["Ga", 0.0, 0.0, 0.2307], ["Ga", 0.1667, 0.3333, 0.2307], ["Ga", 0.3333, 0.6667, 0.2307], ["Ga", 0.3333, 0.1667, 0.2307], ["Ga", 0.5, 0.5, 0.2307], ["Ga", 0.6667, 0.8333, 0.2307], ["Ga", 0.5, 0.0, 0.2307], ["Ga", 0.6667, 0.3333, 0.2307], ["Ga", 0.8333, 0.6667, 0.2307], ["Ga", 0.8333, 0.1667, 0.2307], ["N", 0.1667, 0.6667, 0.2449], ["N", 0.3333, 1.0, 0.2449], ["N", 0.1667, 0.1667, 0.2449], ["N", 0.3333, 0.5, 0.2449], ["N", 0.5, 0.8333, 0.2449], ["N", 0.5, 0.3333, 0.2449], ["N", 0.6667, 0.6667, 0.2449], ["N", 0.8333, 1.0, 0.2449], ["N", 0.6667, 0.1667, 0.2449], ["N", 0.8333, 0.5, 0.2449], ["N", 0.0, 0.8333, 0.2449], ["N", 1.0, 0.3333, 0.2449], ["H", 0.3333, 1.0, 0.2676], ["H", 0.1667, 0.1667, 0.2676], ["H", 0.3333, 0.5, 0.2676], ["H", 0.5, 0.8333, 0.2676], ["H", 0.6667, 0.6667, 0.2676], ["H", 0.6667, 0.1667, 0.2676], ["H", 0.8333, 0.5, 0.2676], ["H", 0.0, 0.8333, 0.2676], ["H", 1.0, 0.3333, 0.2676], ["O", 0.0804, 0.0782, 0.8466], ["Sn", 0.4205, 0.4521, 0.8737], ["Lu", 0.8208, 0.3191, 0.6848], ["O", 0.9858, 0.2974, 0.8379], ["Lu", 0.1063, 0.2928, 0.7506], ["O", 0.0029, 0.5698, 0.7792], ["O", 0.6512, 0.3312, 0.9589], ["O", 0.8475, 0.6656, 0.6612], ["O", 0.4763, 0.4135, 0.7848], ["O", 0.0008, 0.4846, 0.9577], ["O", 0.8051, 0.4233, 0.8913], ["O", 0.8024, 0.0025, 0.8354], ["O", 0.0138, 0.8688, 0.7782], ["O", 0.8746, 0.5565, 0.8299], ["O", 0.3456, 0.1793, 0.6638], ["Sn", 0.8884, 0.5524, 0.7445], ["O", 0.5015, 0.5009, 0.6621], ["O", 0.1584, 0.6472, 0.9057], ["Lu", 0.0136, 0.143, 0.9316], ["O", 0.7335, 0.7318, 0.8458], ["O", 0.0005, 0.5085, 0.6646], ["O", 0.664, 0.7379, 0.7892], ["O", 0.1245, 0.4288, 0.7877], ["Lu", 0.4776, 0.3339, 0.9385], ["Lu", 0.3506, 0.3391, 0.6896], ["O", 0.7296, 0.0501, 0.7151], ["O", 0.9969, 0.2866, 0.7111], ["Sn", 0.717, 0.1503, 0.7515], ["Lu", 0.0732, 0.7534, 0.8101], ["Lu", 0.3506, 0.7558, 0.8729], ["O", 0.0633, 0.592, 0.7207], ["O", 0.4993, 0.8245, 0.9095], ["Lu", 0.8872, 0.378, 0.8088], ["O", 0.6741, 0.814, 0.6653], ["O", 0.1909, 0.3552, 0.6649], ["Sn", 0.9798, 0.8308, 0.9391], ["O", 0.973, 0.983, 0.9625], ["Lu", 0.5487, 0.3183, 0.752], ["O", 0.2595, 0.8205, 0.7846], ["Lu", 0.3624, 0.0271, 0.6865], ["O", 0.478, 0.4943, 0.963], ["Lu", 0.6011, 0.288, 0.873], ["O", 0.5165, 0.1218, 0.7277], ["O", 0.6571, 0.8365, 0.9577], ["Sn", 0.1507, 0.0371, 0.753], ["Lu", 0.5334, 0.8428, 0.6931], ["O", 0.5411, 0.4091, 0.844], ["Lu", 0.6899, 0.5635, 0.815], ["O", 0.3192, 0.1651, 0.9591], ["Lu", 0.8163, 0.8072, 0.7527], ["O", 0.831, 0.671, 0.9602], ["O", 0.5303, 0.4517, 0.7204], ["Lu", 0.2171, 0.6332, 0.7593], ["O", 0.0742, 0.0029, 0.9081], ["O", 0.9631, 0.0171, 0.7339], ["O", 0.7715, 0.3525, 0.7305], ["O", 0.1536, 0.3324, 0.9568], ["Lu", 0.5101, 0.6504, 0.9326], ["O", 0.8879, 0.1911, 0.7775], ["O", 0.3167, 0.6528, 0.9567], ["O", 0.4033, 0.1226, 0.84], ["Sn", 0.9154, 0.0877, 0.6939], ["Lu", 0.8363, 0.1832, 0.8737], ["O", 0.3157, 0.5197, 0.9021], ["Lu", 0.4853, 0.5777, 0.7549], ["O", 0.1458, 0.8344, 0.9591], ["O", 0.3552, 0.1125, 0.7753], ["O", 0.8412, 0.1636, 0.6617], ["O", 0.7394, 0.5609, 0.7675], ["Lu", 0.8154, 0.3399, 0.9336], ["O", 0.7089, 0.227, 0.8422], ["Sn", 0.9882, 0.1404, 0.8168], ["O", 0.823, 0.0116, 0.902], ["Lu", 0.9791, 0.6203, 0.8766], ["O", 0.347, 0.6754, 0.6671], ["O", 0.3228, 0.9216, 0.8921], ["O", 0.8755, 0.6985, 0.7198], ["O", 0.9994, 0.0089, 0.6675], ["Sn", 0.2586, 0.5248, 0.8215], ["Lu", 0.5405, 0.0775, 0.8163], ["Sn", 0.6581, 0.9914, 0.9318], ["O", 0.1735, 0.6312, 0.8399], ["O", 0.5102, 0.8954, 0.8391], ["Lu", 0.3436, 0.247, 0.8134], ["O", 0.2169, 0.9358, 0.726], ["Lu", 0.3141, 0.8419, 0.9351], ["O", 0.5014, 0.9866, 0.9583], ["Sn", 0.619, 0.8061, 0.8267], ["O", 0.8222, 0.1518, 0.9568], ["O", 0.1945, 0.8616, 0.6625], ["Sn", 0.3825, 0.9531, 0.7534], ["Sn", 0.1546, 0.4877, 0.9306], ["O", 0.1371, 0.1697, 0.787], ["O", 0.6697, 0.333, 0.6632], ["O", 0.272, 0.3664, 0.84], ["Lu", 0.9092, 0.8932, 0.8706], ["O", 0.3839, 0.6404, 0.7883], ["O", 0.6799, 0.2668, 0.7841], ["Lu", 0.2374, 0.0374, 0.8752], ["O", 0.904, 0.7331, 0.9007], ["O", 0.3914, 0.257, 0.8922], ["Lu", 0.6747, 0.6335, 0.6879], ["O", 0.5066, 0.9872, 0.6649], ["O", 0.3746, 0.799, 0.728], ["Lu", 0.0252, 0.7143, 0.6856], ["O", 0.6689, 0.152, 0.9054], ["O", 0.2448, 0.2203, 0.7308], ["O", 0.9927, 0.3148, 0.9079], ["O", 0.2755, 0.4954, 0.7314], ["O", 0.5653, 0.5272, 0.9049], ["O", 0.4455, 0.6329, 0.8486], ["Lu", 0.1753, 0.5099, 0.6897], ["O", 0.6307, 0.7403, 0.7249], ["O", 0.0713, 0.8316, 0.8531], ["O", 0.5639, 0.9885, 0.7745]]}, "definitions": "The barrier for holes is the channel's valence edge less the insulator's, and that for electrons is the insulator's conduction edge less the channel's. By our own rule, the glass's valence edge passes over one filled level for every 20 anions, which in oxides usually puts it 0.2 to 0.7 eV under the highest, and with nitrogen can put it further. Its conduction edge passes over up to as many empty levels that are spread over fewer than ten atoms.", "run_times": ["r²SCAN and HSE06 on the channel's crystal (4 atoms): 11 s on 16 vCPUs (Intel Xeon).", "melt, quench and vibrations of the glass with PET-MAD, 6 runs (106 atoms): 995 to 1,423 s each on 4 vCPUs (Intel Xeon).", "r²SCAN relaxation of the glass in the DFT code, 6 runs (106 atoms): 436 to 1,672 s each on 16 vCPUs (AMD EPYC, Intel Xeon).", "levels of the glass in the DFT code, once with HSE06 and twice with dielectric-dependent PBE0, 6 runs (106 atoms): 531 to 968 s each on 16 vCPUs (AMD EPYC, Intel Xeon).", "melt and quench of the insulator on the channel with PET-MAD, 10 runs (283 atoms): 881 to 1,497 s each on 16 vCPUs (AMD EPYC).", "r²SCAN relaxation of the stack in the DFT code, 10 runs (373 atoms): 369 to 1,228 s each on 16 vCPUs (AMD EPYC, Intel Xeon)."]}